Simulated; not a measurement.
{"fragment": "SiBr2I", "formula": "SiBr2I", "face": "C54-TiSi₂(131)", "about": "Part of a network of reactions for the thermal atomic layer deposition of TiSi2 on itself. The slab was cut from the crystal at rev-vdW-DF2's lattice (a = 4.805, b = 8.267, c = 8.541 Å), and is 7.5 Å thick, with its lowest 50% of atoms held and Si and Ti outermost. In rev-vdW-DF2 its surface energy is 10% above that of the lowest face that was tried, (111), at chemical potentials midway between those of the film's equilibria with its two neighbouring solids. In rev-vdW-DF2's tests of this slab with Cl, CO and an adatom, a finer k-mesh than the energies' moved an energy of adsorption by up to 0.01 eV (0.8%), a wider cell (where the site was the same) by 0.008 eV (0.5%), and more held layers by 0.01 eV (0.7%), where the percentages are of those energies' mean size. By rev-vdW-DF2's static energies this ending would take up more Si even at the film's Si-poor limit, so a lone fragment here binds to a face that would probably be partly covered. The film is taken to be this form of the crystal, though it may grow in another, or be amorphous.", "method": "Plane-wave PAW DFT. rev-vdW-DF2 made the structures and vibrations, from starts that learned potentials proposed, and r²SCAN+rVV10, optB88-vdW and RPBE are single points on those structures. optB88-vdW is close kin to rev-vdW-DF2, so their agreement shows little, and RPBE has no dispersion, so it binds large fragments too weakly. A star marks what is adsorbed. Each fragment is alone in its cell on a clean face, where a film that grows is crowded and rough. Energies are electronic, with no zero-point energy unless they say so. The slab is Ti24Si48, with its lowest 36 atoms held, in a cell of 1.11 nm² by 25 Å, with a dipole correction. Its k-mesh is 2×2 shifted for structures and 3×3 shifted for energies, which are extrapolated from a Gaussian smearing of 0.2 eV. Each energy had a search for lower electronic states. rev-vdW-DF2's also tested for a magnet, and the other methods have spin only where it found one. Free molecules and solids were relaxed in rev-vdW-DF2 too, in cells and meshes of their own, and each method has one cutoff for them and the slab. Atoms count as bonded within 1.22 times the sum of their covalent radii plus 0.1 Å, and hollows of different stacking aren't told apart. Wavenumbers are with the slab held still, so by the reduced mass the stretch of a bond to one of its atoms is too low, by up to about half where that atom is much the lighter.", "search": "The learned potential PET-MAD relaxed 112 starts, which were made by docking it at random sites. It then tried 64 changes to the lowest. Another learned potential relaxed 144 more starts. DFT relaxed 5 of the proposed structures.", "known_errors": ["Against 9 binding energies of H, O and small molecules on Ru, Rh and Ir, derived from measurements, the mean absolute error was 0.33 eV (29% of the mean size) in rev-vdW-DF2, 0.49 (43%) in r²SCAN+rVV10, 0.33 (29%) in optB88-vdW and 0.29 (25%) in RPBE. In rev-vdW-DF2, all of them were too strong. RPBE's error is mostly that of NH₃ and two alkanes, which it binds too weakly or not at all. In rev-vdW-DF2, 7 differences between them of over 0.2 eV (0.61 on average) were 25% off, and 100% had the right sign. So rev-vdW-DF2 missed our pass mark (0.2 eV and 25%, with differences under 50% off and 85% right in sign). Trends between faces are barely tested. No measured case had a halogen, a precursor or a large ligand, or was on Mo or a compound.", "A random 75 early fragments were searched again, about three times as hard and from another seed. In rev-vdW-DF2 that found a state over 0.1 eV lower (3% of a mean formation energy) in 6 of them, by at most 0.8 eV. The larger ones among them had had about 50 to 65 starts on PET-MAD, where later ones have 112."], "first_starts_that_became_something_else_on_PET-MAD": {"SiBr* + Br* + I*": 41, "SiBrI* + Br*": 14, "SiBr2* + I*": 14, "2 Br* + I* + Si*": 12, "others": 11}, "formation_energy_eV": {"reaction": "2 HBr(g) + SiH4(g) + HI(g) → SiBr2I* + 3.5 H2(g)", "rev-vdW-DF2": -4.86, "r²SCAN+rVV10": -4.85, "optB88-vdW": -4.92, "RPBE": -3.38, "range": "1.54 eV, 34% of their mean size (0.07 eV without RPBE)", "signs": "agree"}, "in_rev-vdW-DF2": {"bonded": "Si to 1 Si and 2 Ti; Br to 1 Ti; I to 1 Ti", "bonds_to_the_slab_Å": {"Si2–Ti(s)": [2.53, 3.07], "Si2–Si(s)": [2.9], "Br3–Ti(s)": [2.51], "I4–Ti(s)": [2.82]}, "own_bonds_Å": {"Br1–Si2": 2.27, "Si2–Br3": 2.65, "Si2–I4": 2.77}, "bader_charge_e": -0.78, "bader_charges_e": {"Br1": -0.62, "Si2": 0.77, "Br3": -0.53, "I4": -0.4}, "work_function_eV": {"clean": 4.38, "with_it": 4.83}, "d_band_centre_of_the_bonded_atoms_when_clean_eV": 1.04, "largest_move_of_a_slab_atom_Å": 0.13, "wavenumbers_cm-1": "33 35 42 58 71 81 96 102 135 180 214 395", "poses_and_their_eV_above_it_on_the_structures_mesh": [["Si to 1 Si and 2 Ti; Br to 1 Ti; I to 1 Ti", 0.0], ["Br to 1 Ti; Si to 1 Si and 2 Ti; I to 1 Ti", 0.11], ["Br to 1 Ti; Si to 1 Si; I to 1 Ti", 0.47]], "structure_Å": "Br1 0.00 0.00 3.67; Si2 -1.01 0.74 1.79; Br3 -1.06 3.28 2.55; I4 -3.66 0.57 2.60; Ti(s) -0.18 0.32 -0.56; Ti(s) -1.06 3.27 0.03; Si(s) -2.24 -1.09 -0.09; Ti(s) -4.70 0.06 0.03"}, "doubts": ["Some of these results are doubtful; see the notes after them."], "notes_on_the_results": {"doubts": ["In DFT 2 of its 5 starts didn't stay whole, and the lowest of those became SiBr2* + I*, so this minimum may be a high and short-lived one, whose energy is no guide to how strongly the face binds it."]}, "run_times": ["a search for a fragment's poses with the learned potential PET-MAD (76 atoms): 567 s on 16 vCPUs (AMD EPYC).", "relaxations with a learned potential, and not DFT (76 atoms): 18 s on one shared H100.", "rev-vdW-DF2 relaxation of a slab, 6 runs (72 to 76 atoms): 31 to 205 s each on 16 vCPUs (AMD EPYC, Intel Xeon).", "rev-vdW-DF2 single point on a slab, with a search for lower electronic states, 3 runs (72 to 76 atoms): 14 to 344 s each on 16 vCPUs (AMD EPYC, Intel Xeon).", "r²SCAN+rVV10 single point on a slab, with a search for lower electronic states, 2 runs (72 to 76 atoms): 104 to 129 s each on 16 vCPUs (AMD EPYC).", "optB88-vdW single point on a slab, with a search for lower electronic states, 2 runs (72 to 76 atoms): 31 to 36 s each on 16 vCPUs (AMD EPYC).", "RPBE single point on a slab, with a search for lower electronic states, 2 runs (72 to 76 atoms): 35 to 40 s each on 16 vCPUs (AMD EPYC, Intel Xeon).", "rev-vdW-DF2 force constants of an adsorbate by finite differences in the DFT code (76 atoms): 278 s on 16 vCPUs (AMD EPYC)."]}